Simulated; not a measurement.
{"material": "amorphous SiO₂/largely crystalline HfO₂ with an oxide layer of 75% Ti and 25% Hg", "family": "dipole layers between amorphous silica and largely crystalline hafnia", "design": {"dopant": "Ti", "codopant": "Hg", "share": 25}, "added_cations_1e14_per_cm2": {"Hg": 1.81, "Ti": 5.44}, "method": "Learned potentials made this structure. NEP89 quenched the two films, and PET-MAD relaxed them, and then, with every mass set to 25 u, melted the middle of the stack at 5000 K, held it at 3200 K for 4.5 ps, cooled it to 1400 K in 9 ps and then to 100 K, and relaxed it. r²SCAN at 500 eV (PAW, Γ point, dipole correction) then relaxed it for up to 12 steps, towards 0.12 eV/Å. Atoms tagged 0 stayed where the potentials put them, and those tagged 2 moved as one body. The undoped stacks' and crystalline oxides' values were calculated beforehand in the DFT code, with the same PAW files. A threshold shift is the vacuum step of a blank, which is the same stack with a layer of HfO₂, less this stack's.", "check_against_measurements": "This method missed its check: for six elements, differences between mean shifts were 0.32 V off, where 0.25 was allowed and predicting no change gives 0.44. That supports a large change's direction, and not its size. The other quantities are unchecked. No measured shift was compared for Hg. Measured with Ti alone, in other stacks: about +0.25 V for 1 nm of its oxide (Maeng et al., Applied Physics Letters 96, 082905, 2010).", "limits": "There is no silicon channel, gate metal or fixed charge, and the layer was put at the interface by hand. The potentials have no explicit long-range electrostatics. PET-MAD's energies favour large dipoles more than r²SCAN's do, so it probably exaggerates differences between layers. The slab's free faces can set its gap. The melt's height is fixed by an assumed volume for each oxide, which the added thickness mostly repeats.", "note": "This is one small glass. Its step scatters from glass to glass by 0.6 to 1.2 V, depending on the layer, so only the mean of many is a prediction. A state's shares are as the DFT code divides it among the atoms, and another division would give other shares.", "zero_of_the_shifts": "The blank only adds HfO₂ to HfO₂, which should shift nothing, yet its vacuum step lies 0.26 ± 0.05 V from that of the stack with no layer, for an unknown cause. So the zero of these shifts is unsure by about that much, and those from the blank were mostly more negative than the measured ones.", "threshold_shift_of_all_cells_V": {"mean": -0.39, "standard_error": 0.068, "cells": 112, "mean_from_the_stack_with_no_layer": -0.12}, "left_out_of_the_mean_because": "the gap was under 0.2 eV", "r2SCAN": {"vacuum_step_hafnia_less_silica_eV": -1.557, "slab_gap_eV": 0.032, "highest_filled_state_shares": {"O": 0.96, "Si": 0.0, "Hf": 0.04, "Hg": 0.0, "Ti": 0.0}, "lowest_empty_state_shares": {"O": 0.95, "Si": 0.0, "Hf": 0.03, "Hg": 0.0, "Ti": 0.01}, "threshold_shift_V": -0.446, "largest_force_left_eV_per_angstrom": 0.113, "dopants": {"Hg": {"effective_coordination_number": 1.06, "oxygen_bond_angstrom": 2.132, "share_of_its_oxygens_on_Si": 0.0, "share_of_its_oxygens_on_Hf": 0.5}, "Ti": {"effective_coordination_number": 4.46, "oxygen_bond_angstrom": 1.889, "share_of_its_oxygens_on_Si": 0.5, "share_of_its_oxygens_on_Hf": 0.36}}, "Si_O_Si_bridges": 41, "oxygens_on_one_Si": 14, "O_O_bonds": 0}, "structure_from_the_learned_potentials": {"cell_angstrom": [10.5, 10.5, 30.0], "elements": "O O Si O Si Si Si O O O O Si O O O O O O O Si O Si O Si O Si Si O O Si O Si O O O O O Si O O Si O Si Si O O Si O O O O Si Si O O O Si O Si O O O O O O O O Si O Si Si O Hf O O Hf O Hf O O Hf O Hf O O O O O Hf Hf O O Hf O O O O Hf O O Hf O O O O O O O Hf Hf O O O O Hf O Hf O Hf Hf O O Hf Hf Hf O O Hf O O Hf O Hf O O O O Hf O Hf O O O O O O O O O Hg Ti O Ti O Ti O Ti O O O O O Ti Ti O Hg", "tags": "0111000110110110100101010110110110111100010001011111101100011000100111012211111112222121122112112121121111221221212222211222112122222111221121211111111111111111111111", "positions_angstrom": [[1.367, 3.552, 9.456], [8.519, 5.51, 11.89], [7.716, 6.327, 10.769], [5.931, 2.893, 13.95], [2.68, 0.043, 7.661], [1.785, 3.06, 7.96], [7.221, 2.867, 6.344], [6.174, 9.138, 11.646], [10.049, 0.88, 11.109], [1.906, 1.447, 7.893], [8.318, 7.825, 10.661], [5.315, 7.804, 11.949], [5.672, 4.278, 9.048], [2.901, 3.754, 18.735], [5.182, 7.149, 16.314], [3.459, 10.0, 9.007], [4.315, 0.591, 14.964], [0.466, 3.497, 7.034], [2.461, 7.602, 8.986], [2.986, 1.426, 15.258], [6.526, 1.433, 5.943], [9.707, 9.015, 13.165], [8.234, 2.994, 7.697], [7.621, 9.258, 10.957], [9.153, 5.465, 6.967], [5.998, 7.141, 14.928], [9.102, 1.697, 12.219], [6.089, 9.77, 7.177], [8.544, 9.743, 12.227], [5.545, 0.712, 16.028], [8.081, 5.749, 9.285], [0.737, 10.267, 11.06], [2.25, 2.902, 11.934], [5.876, 3.805, 6.557], [2.792, 1.625, 16.878], [7.45, 7.903, 14.971], [6.164, 6.527, 11.295], [1.942, 4.129, 10.882], [10.291, 7.312, 8.28], [7.688, 7.738, 7.755], [4.943, 3.433, 7.868], [0.778, 5.064, 11.546], [8.811, 6.591, 8.088], [9.366, 3.856, 6.814], [3.839, 0.305, 6.513], [3.912, 8.1, 11.141], [5.399, 0.698, 6.91], [3.405, 4.899, 10.652], [5.774, 3.657, 11.546], [5.009, 6.954, 20.126], [6.609, 5.626, 14.628], [9.866, 4.643, 12.276], [5.985, 2.308, 12.464], [5.242, 8.067, 8.967], [4.616, 1.371, 12.232], [9.883, 4.856, 13.878], [3.756, 8.474, 9.538], [8.5, 3.417, 5.425], [6.584, 8.789, 8.345], [3.922, 2.496, 10.118], [5.167, 7.671, 13.572], [1.533, 9.385, 7.364], [3.312, 3.668, 7.658], [7.314, 9.8, 9.394], [9.072, 3.978, 17.998], [0.505, 9.265, 9.757], [5.182, 1.82, 8.1], [3.244, 1.706, 11.395], [9.489, 3.191, 11.754], [4.717, 3.939, 10.381], [1.046, 8.33, 8.543], [2.234, 0.455, 11.124], [8.386, 9.621, 23.041], [4.888, 0.557, 24.568], [6.38, 4.446, 18.737], [1.209, 10.422, 18.914], [3.065, 9.172, 18.824], [5.119, 6.057, 18.142], [8.534, 9.477, 20.876], [5.055, 1.715, 20.24], [8.259, 5.498, 19.262], [10.133, 5.489, 22.759], [1.382, 4.37, 23.045], [3.136, 0.233, 22.756], [3.134, 5.48, 22.75], [3.124, 6.439, 18.705], [10.136, 0.238, 22.748], [1.499, 6.815, 20.71], [3.172, 7.92, 20.378], [6.636, 6.956, 24.141], [1.384, 0.555, 24.569], [1.127, 4.971, 17.189], [2.571, 3.619, 16.79], [1.381, 2.997, 24.519], [8.368, 3.596, 15.702], [8.158, 9.241, 17.444], [4.881, 2.999, 24.523], [1.517, 5.344, 19.267], [3.134, 2.955, 22.563], [6.945, 6.934, 18.585], [6.523, 3.112, 20.314], [8.383, 5.809, 24.575], [1.36, 9.357, 20.876], [6.071, 2.2, 16.495], [1.595, 4.105, 20.874], [10.211, 1.075, 19.31], [10.134, 8.212, 22.562], [6.635, 8.21, 22.558], [6.659, 8.12, 20.398], [10.136, 6.959, 24.147], [4.885, 5.807, 24.564], [4.718, 9.333, 20.955], [10.136, 2.962, 22.561], [9.705, 9.644, 14.683], [3.136, 6.954, 24.138], [3.135, 8.206, 22.554], [10.136, 1.705, 24.143], [6.637, 0.238, 22.751], [6.636, 1.703, 24.146], [3.229, 2.842, 20.493], [6.547, 9.802, 19.365], [8.386, 0.556, 24.569], [1.385, 9.62, 23.04], [3.135, 1.704, 24.147], [10.204, 7.866, 20.503], [4.824, 4.121, 20.949], [8.384, 8.251, 24.514], [4.592, 0.03, 19.237], [4.884, 8.248, 24.512], [8.387, 2.997, 24.516], [4.884, 4.366, 23.044], [6.636, 5.485, 22.753], [8.385, 4.372, 23.046], [2.709, 1.09, 19.707], [1.683, 0.844, 14.52], [8.146, 4.244, 20.837], [1.387, 8.249, 24.513], [4.886, 9.62, 23.04], [0.733, 10.416, 16.835], [8.567, 10.463, 19.058], [1.387, 5.808, 24.57], [10.214, 8.987, 18.893], [6.63, 2.958, 22.565], [9.32, 6.171, 16.03], [8.33, 6.947, 20.737], [0.599, 9.326, 12.39], [7.428, 1.619, 12.075], [7.54, 1.854, 18.966], [8.806, 1.093, 16.571], [2.768, 6.804, 14.808], [7.801, 2.529, 17.11], [3.96, 5.308, 13.924], [8.602, 6.174, 14.443], [9.49, 7.448, 13.403], [8.117, 9.554, 15.778], [3.307, 3.011, 14.889], [9.872, 4.37, 16.399], [0.528, 2.838, 15.954], [9.602, 1.511, 13.744], [5.08, 10.465, 17.346], [10.158, 6.173, 19.152], [6.717, 10.481, 15.194], [4.956, 4.207, 14.826], [0.01, 1.164, 15.35], [4.387, 4.637, 16.629], [1.542, 8.72, 15.931]]}, "structure_after_r2SCAN": {"cell_angstrom": [10.5, 10.5, 30.0], "elements": "O O Si O Si Si Si O O O O Si O O O O O O O Si O Si O Si O Si Si O O Si O Si O O O O O Si O O Si O Si Si O O Si O O O O Si Si O O O Si O Si O O O O O O O O Si O Si Si O Hf O O Hf O Hf O O Hf O Hf O O O O O Hf Hf O O Hf O O O O Hf O O Hf O O O O O O O Hf Hf O O O O Hf O Hf O Hf Hf O O Hf Hf Hf O O Hf O O Hf O Hf O O O O Hf O Hf O O O O O O O O O Hg Ti O Ti O Ti O Ti O O O O O Ti Ti O Hg", "tags": "0111000110110110100101010110110110111100010001011111101100011000100111012211111112222121122112112121121111221221212222211222112122222111221121211111111111111111111111", "positions_angstrom": [[1.367, 3.552, 9.456], [8.503, 5.506, 11.911], [7.699, 6.317, 10.758], [5.92, 2.786, 13.869], [2.68, 0.043, 7.661], [1.785, 3.06, 7.96], [7.221, 2.867, 6.344], [6.177, 9.114, 11.644], [10.044, 0.877, 11.026], [1.906, 1.447, 7.893], [8.304, 7.808, 10.662], [5.293, 7.791, 11.902], [5.672, 4.278, 9.048], [2.781, 3.663, 18.454], [5.13, 7.068, 16.181], [3.459, 10.0, 9.007], [4.262, 0.486, 14.721], [0.466, 3.497, 7.034], [2.461, 7.602, 8.986], [2.939, 1.324, 15.029], [6.526, 1.433, 5.943], [9.725, 8.98, 13.082], [8.234, 2.994, 7.697], [7.613, 9.247, 10.938], [9.153, 5.465, 6.967], [5.942, 7.076, 14.804], [9.069, 1.674, 12.098], [6.089, 9.77, 7.177], [8.555, 9.732, 12.189], [5.479, 0.588, 15.798], [8.081, 5.749, 9.285], [0.743, 10.279, 11.019], [2.255, 2.896, 11.907], [5.876, 3.805, 6.557], [2.772, 1.527, 16.652], [7.395, 7.849, 14.783], [6.147, 6.508, 11.272], [1.949, 4.134, 10.87], [10.291, 7.312, 8.28], [7.688, 7.738, 7.755], [4.943, 3.433, 7.868], [0.774, 5.054, 11.548], [8.811, 6.591, 8.088], [9.366, 3.856, 6.814], [3.839, 0.305, 6.513], [3.889, 8.103, 11.129], [5.399, 0.698, 6.91], [3.397, 4.924, 10.641], [5.762, 3.651, 11.525], [4.897, 6.815, 19.917], [6.542, 5.571, 14.46], [9.863, 4.613, 12.248], [5.976, 2.255, 12.363], [5.242, 8.067, 8.967], [4.618, 1.328, 12.116], [9.877, 4.797, 13.86], [3.756, 8.474, 9.538], [8.5, 3.417, 5.425], [6.584, 8.789, 8.345], [3.901, 2.533, 10.071], [5.081, 7.637, 13.508], [1.533, 9.385, 7.364], [3.312, 3.668, 7.658], [7.314, 9.8, 9.394], [8.975, 3.85, 17.711], [0.505, 9.265, 9.757], [5.182, 1.82, 8.1], [3.237, 1.709, 11.326], [9.456, 3.186, 11.694], [4.704, 3.963, 10.367], [1.046, 8.33, 8.543], [2.226, 0.467, 11.071], [8.247, 9.483, 22.75], [4.749, 0.418, 24.277], [6.288, 4.302, 18.451], [1.123, 10.298, 18.757], [2.917, 9.053, 18.552], [5.008, 5.908, 17.914], [8.343, 9.358, 20.585], [4.924, 1.621, 19.889], [8.157, 5.358, 18.975], [9.994, 5.351, 22.468], [1.242, 4.232, 22.754], [2.997, 0.095, 22.465], [2.995, 5.342, 22.459], [3.018, 6.322, 18.463], [9.997, 0.1, 22.457], [1.372, 6.69, 20.433], [3.061, 7.773, 20.1], [6.497, 6.818, 23.85], [1.245, 0.417, 24.278], [1.008, 4.888, 16.903], [2.462, 3.538, 16.517], [1.242, 2.859, 24.228], [8.309, 3.344, 15.435], [7.945, 9.068, 17.293], [4.742, 2.86, 24.232], [1.39, 5.229, 18.983], [2.994, 2.816, 22.272], [6.828, 6.8, 18.355], [6.402, 2.992, 20.046], [8.244, 5.67, 24.284], [1.216, 9.216, 20.596], [6.001, 2.028, 16.371], [1.451, 3.982, 20.584], [10.104, 0.95, 19.159], [9.995, 8.073, 22.271], [6.496, 8.072, 22.267], [6.564, 7.956, 20.115], [9.996, 6.821, 23.856], [4.746, 5.669, 24.273], [4.59, 9.239, 20.643], [9.997, 2.824, 22.27], [9.695, 9.588, 14.611], [2.997, 6.815, 23.846], [2.996, 8.068, 22.263], [9.998, 1.567, 23.852], [6.498, 0.099, 22.46], [6.497, 1.565, 23.855], [3.104, 2.761, 20.212], [6.388, 9.706, 19.087], [8.247, 0.417, 24.278], [1.246, 9.482, 22.749], [2.996, 1.565, 23.856], [10.081, 7.702, 20.227], [4.695, 4.016, 20.655], [8.246, 8.112, 24.223], [4.43, -0.068, 18.934], [4.745, 8.11, 24.221], [8.248, 2.859, 24.225], [4.746, 4.227, 22.753], [6.497, 5.347, 22.462], [8.246, 4.234, 22.755], [2.587, 0.984, 19.476], [1.616, 0.718, 14.346], [8.032, 4.121, 20.556], [1.248, 8.111, 24.222], [4.747, 9.481, 22.749], [0.771, 10.311, 16.68], [8.432, 10.401, 18.799], [1.248, 5.67, 24.279], [10.056, 8.917, 18.634], [6.491, 2.82, 22.274], [9.09, 6.033, 15.909], [8.222, 6.804, 20.476], [0.616, 9.337, 12.349], [7.41, 1.578, 11.937], [7.468, 1.744, 18.773], [8.766, 0.891, 16.474], [2.675, 6.699, 14.46], [7.746, 2.408, 16.893], [3.909, 5.202, 13.603], [8.511, 6.16, 14.268], [9.527, 7.414, 13.329], [8.058, 9.492, 15.624], [3.23, 2.905, 14.643], [9.781, 4.257, 16.087], [0.491, 2.719, 15.766], [9.543, 1.453, 13.628], [4.983, 10.236, 17.053], [10.037, 6.08, 18.866], [6.686, 10.405, 14.968], [4.866, 4.144, 14.579], [-0.046, 1.054, 15.177], [4.284, 4.556, 16.367], [1.576, 8.607, 15.724]]}, "run_times": ["melt and quench of 2 cells with the learned potential PET-MAD, 64 runs (166 atoms): 3,304 to 5,383 s each on 4 vCPUs (AMD EPYC, Intel Xeon).", "r²SCAN relaxation, 123 runs (166 atoms): 114 to 1,283 s each on 16 vCPUs (AMD EPYC, Intel Xeon).", "HSE06 single point, 4 runs (166 atoms): 434 to 530 s each on 16 vCPUs (AMD EPYC)."]}